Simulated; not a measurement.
{"formula": "Mg8V5O16", "space_group": "P1", "property": "Bader charges", "method": {"name": "r²SCAN+U (U = 1 eV on V), with Bader's analysis of the density", "program": "our DFT code", "known_error": "In our tests on over 100 crystals, our DFT code's and VASP's mean charges of an element differed by 0.01 e in the median, and by about 0.3 e at most, in perchlorates, where our DFT code's match a calculation with all the electrons."}, "notes": ["Sites are numbered by element in the order of the structure's list, and are given only where an element's atoms differ by 0.05 e or more.", "A Bader charge is not an oxidation state: in a salt it's usually smaller, and in an alloy it also counts how the atoms share the space.", "Our own script averages the atoms' charges, and gives any maximum of the density on a bond between two like atoms of a non-metal or metalloid to those atoms.", "The remaining notes are on the crystal's structure and ground state.", "In our tests on oxides, the gap in r²SCAN with a U missed measured ones by 0.5 eV on average, and was about as often too wide as too narrow.", "r²SCAN+U can choose the wrong magnetic order, or give one to a crystal that really has none."], "caution": "The crystal's structure or ground state is in some doubt; see the notes after the results.", "structure": {"cell": {"a": 5.954, "b": 5.962, "c": 10.108, "alpha": 73.96, "beta": 73.41, "gamma": 60.03}, "sites": [["Mg", "1a", 0, 0, 0], ["Mg", "1a", 0.0044, 0.4961, -0.0018], ["Mg", "1a", 0.2471, 0.2569, 0.2537], ["Mg", "1a", 0.3092, 0.3134, 0.5718], ["Mg", "1a", 0.4988, 0.5007, 1.0001], ["Mg", "1a", 0.5026, 0.9949, 0.0019], ["Mg", "1a", 0.6827, 0.6863, 0.4312], ["Mg", "1a", 0.7477, 0.7479, 0.747], ["V", "1a", -0.0041, 0.0006, 0.4975], ["V", "1a", 0.2422, 0.7433, 0.2563], ["V", "1a", 0.2612, 0.7476, 0.7459], ["V", "1a", 0.7363, 0.2589, 0.2487], ["V", "1a", 0.7473, 0.2571, 0.7514], ["O", "1a", 0.103, 0.1146, 0.6259], ["O", "1a", 0.128, 0.1206, 0.1256], ["O", "1a", 0.1118, 0.6636, 0.6261], ["O", "1a", 0.1408, 0.6276, 0.1256], ["O", "1a", 0.3324, 0.8933, 0.3754], ["O", "1a", 0.3762, 0.8554, 0.8775], ["O", "1a", 0.3895, 0.3712, 0.8752], ["O", "1a", 0.3649, 0.4, 0.3653], ["O", "1a", 0.6105, 0.6247, 0.6363], ["O", "1a", 0.622, 0.613, 0.127], ["O", "1a", 0.6201, 0.143, 0.1251], ["O", "1a", 0.6634, 0.1128, 0.6239], ["O", "1a", 0.8606, 0.3747, 0.8752], ["O", "1a", 0.8803, 0.8682, 0.8767], ["O", "1a", 0.8808, 0.3408, 0.3732], ["O", "1a", 0.8709, 0.9022, 0.3731]], "relaxed_in": "r²SCAN+U (U = 1 eV on V)", "starting_structure": "a calculated one from the Materials Project"}, "values": {"mean_charges_e": {"Mg": 1.75, "V": 1.97, "O": -1.49}, "charges_of_unlike_sites_e": {"V1": 2.18, "V2": 1.95, "V3": 1.92, "V4": 1.91, "V5": 1.91, "O1": -1.37, "O2": -1.61, "O3": -1.42, "O4": -1.57, "O5": -1.4, "O6": -1.59, "O7": -1.53, "O8": -1.43, "O9": -1.45, "O10": -1.52, "O11": -1.58, "O12": -1.41, "O13": -1.58, "O14": -1.62, "O15": -1.43, "O16": -1.36}, "mean_basin_volumes_Å3": {"Mg": 4.7, "V": 7.7, "O": 13.7}}, "ground_state": {"method": "r²SCAN+U", "program": "our DFT code", "energy_above_hull_meV_per_atom": 44, "magnetic_order": "antiferromagnetic", "kind_of_order_is_decided_in_this_method": false}, "notes_on_the_results": {"notes": ["The remaining notes are on the crystal's structure and ground state.", "The magnetic order is undecided, since the lowest states are too close to rank with confidence."]}, "run_times": {"this_property": ["Our DFT code, r²SCAN+U single point with Bader charges (58 atoms, 80 k-points, spin-polarised): 13 min on 16 vCPUs (AMD EPYC)."]}}